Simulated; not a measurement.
{"formula": "CuPtO2", "space_group": "Pmmm", "property": "optical response and colour of a metal", "method": {"name": "r²SCAN+U (U = 3 eV on Cu)", "program": "dft", "known_error": "In our tests on 21 metals, its reflectance near 633 nm missed the measured one by 4 percentage points in the median, but by 19 to 28 in copper, TiN and AuAl₂, and in an earlier test by 38 in VN."}, "notes": ["The spectrum is that of independent particles, without local fields or spin–orbit coupling. The free electrons' damping isn't calculated, but taken as 0.1 eV. The transitions between bands are smeared by 0.1 eV, and their lifetimes, which would smooth peaks and dips, are left out.", "A reflectance is a flat surface's at normal incidence, and the colour is that of its mirror reflection in daylight. They and ε are means over polarisations. The film is free-standing and has that mean ε, and the sunlight is AM1.5G. The sphere is far smaller than the wavelength, and a value for a range is a mean over photon energy.", "r²SCAN+U puts the filled d bands of Cu too high, so any transitions from them begin too low, in a true metal by some tenths of an eV. These are the figures of the magnetic order that is given, and can change much with that order. The plasma energy and colour can be far off if the moments are false.", "The lowest plasmon is taken as the first energy at which ε₁ rises through zero with an ε₂ under 2, or under 5 if that zero is sharp. The strongest peak of energy loss can lie far higher.", "The remaining notes are on the crystal's structure and ground state.", "r²SCAN+U can choose the wrong magnetic order, or give one to a crystal that really has none."], "caution": "The crystal's structure or ground state is in some doubt; see the notes after the results.", "structure": {"cell": {"a": 2.941, "b": 3.086, "c": 5.264}, "sites": [["Cu", "1a", 0, 0, 0], ["Pt", "1h", 0.5, 0.5, 0.5], ["O", "2s", 0.5, 0, 0.2495]], "relaxed_in": "r²SCAN+U (U = 3 eV on Cu)", "starting_structure": "a calculated one from the Alexandria database"}, "values": {"unscreened_plasma_energy_of_free_electrons_eV": 3.69, "least_unscreened_plasma_energy_over_polarisations_eV": 1.53, "polarisation_of_plasmon_and_onset": "along a", "lowest_plasmon_eV": 3.01, "interband_onset_eV": null, "width_of_clear_window_above_plasmon_eV": 0.0, "reflectance_percent": {"450 nm": 27, "550 nm": 38, "633 nm": 41, "650 nm": 43}, "permittivity_at_633_nm": {"ε1": 3.5, "ε2": 5.9}, "interband_ε2": {"0.5 eV": 13, "0.75 eV": 6.2, "1 eV": 2.7, "1.25 eV": 9.0, "1.5 eV": 4.4, "2 eV": 6.0, "3 eV": 2.2, "5 eV": 5.1}, "colour_CIELAB": {"L*": 68, "a*": -2, "b*": 15, "C*": 15}, "sunlight_absorbed_by_an_opaque_piece_percent": 60, "daylight_through_a_10_nm_film_percent": 61, "width_of_hyperbolic_range_eV": 1.11, "absorption_of_a_small_sphere_in_water_um2_per_um3": {"400 to 700 nm": 28, "700 to 1350 nm": 4.4}, "mean_interband_ε2_from_800_to_2500_nm": 7.4}, "ground_state": {"method": "r²SCAN+U", "program": "dft", "energy_above_hull_meV_per_atom": 75, "magnetic_order": "antiferromagnetic", "kind_of_order_is_decided_in_this_method": false}, "notes_on_the_results": {"notes": ["The free electrons' plasma energy is 3.69 eV (5.7 along a, 1.5 along b and 2.5 along c). The plasmon is given for light polarised along a, where the crystal conducts best. With the transitions between bands, the lowest plasmon lies at 3.01 eV, where that polarisation's ε₁ rises through zero and ε₂, with the free electrons' part, is 1.4. By axis, the lowest plasmons are: 3.01 eV along a, none under 8 eV (a zero at 0.47 eV is too damped) along b and none under 8 eV (a zero at 0.79 eV is too damped) along c.", "Up to 8 eV, the mean ε₂ of the transitions between bands has 5 peaks, of which the lowest in energy and the most prominent are 19 at 0.6 eV, 9.3 at 1.2 eV, 5.8 at 2.0 eV and 7.1 at 7.2 eV. For light polarised along a, the ε₂ of the transitions between bands is already over 1 at 0.3 eV, the lowest energy that is looked at, so no onset is given. It is over 1 at the plasmon, so no clear window, in which it would stay under 1, opens there.", "At 633 nm, by axis, ε is −4.6 + 3.8i along a, 8.1 + 3.1i along b and 7.0 + 11i along c. Depending on the polarisation, it reflects 62% along a, 25% along b and 38% along c, a contrast of 37 points.", "Between 0.5 and 5 eV, a small sphere of it in water absorbs with its most prominent peak at 2.44 eV, where its cross-section for each volume is 39 μm² per μm³ and ε is −2.6 + 2.8i for the polarisation that absorbs most. The sphere's plasmon needs ε₁ near −3.5 and a small ε₂.", "From 1.24 eV to 2.35 eV the crystal is hyperbolic: ε₁ is negative for one polarisation and positive for another, and in both larger in size than ε₂. The loss matters least at 1.72 eV, where ε is −9.8 + 2.4i along a, 7.2 + 1.6i along b and 8.7 + 5.9i along c. Its lower end is set by the negative ε₁, and just beyond it ε is −20 + 21i along a. Its upper end is set by the negative ε₁, and just beyond it ε is −3.1 + 3.1i along a. The next widest such range is from 0.65 to 1.10 eV.", "The remaining notes are on the crystal's structure and ground state.", "The crystal lies 75 meV per atom above another structure of this formula, one from the Materials Project in space group Pmna.", "The magnetic order is undecided, since the lowest states are too close to rank with confidence.", "The crystal comes out as a metal with its U, which suits insulators: a U favours moments, and an order of charges or orbitals that would open a gap can be missed."]}, "run_times": {"this_property": ["r²SCAN+U single point with independent-particle optics (8 atoms, 2,304 k-points, 1,152-point k-mesh for the optics, 92 bands, k·p interpolation between the k-points, spin-polarised): 73 s on 16 vCPUs (AMD EPYC)."]}}